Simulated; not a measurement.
{"formula": "TiVRhIn", "space_group": "F-43m", "property": "effective masses", "method": {"name": "r²SCAN without spin–orbit coupling or phonons, as the bare bands' conductivity masses, averaged over each edge's carriers at 300 K", "program": "The DFT code and BoltzTraP2 26.3.1", "known_error": "Our tests don't cover masses that fail their checks, or that are from a gap under 0.1 eV."}, "notes": ["Carrier masses, by BoltzTraP2 on the DFT code's bands in r²SCAN without spin–orbit coupling, whose gap is 0.08 eV. They are averaged over the carriers in all of a band edge's valleys at 300 K, with one relaxation time. The figures in these notes are only a guide, and aren't given as values.", "The remaining notes are on the crystal's structure and ground state.", "r²SCAN can choose the wrong magnetic order, or give one to a crystal that really has none."], "caution": "Some of these results are doubtful; see the notes after them.", "values": {"electron_mass_mₑ": null, "hole_mass_mₑ": null}, "structure": {"cell": {"a": 6.352}, "sites": [["Ti", "4a", 0, 0, 0], ["V", "4c", 0.25, 0.25, 0.25], ["Rh", "4d", 0.75, 0.75, 0.75], ["In", "4b", 0.5, 0.5, 0.5]], "relaxed_in": "r²SCAN", "starting_structure": "a calculated one from the Alexandria database"}, "ground_state": {"method": "r²SCAN", "program": "dft", "energy_above_hull_meV_per_atom": 0, "magnetic_order": "ferromagnetic"}, "notes_on_the_results": {"notes": ["Electrons, whose edge lies at X: 1.62 mₑ in all directions. Their density-of-states mass, that of one band with both spins which would hold as many carriers as all their valleys do, is 2.08 mₑ. At the edge's own wavevector, the next band of its spin lies 0.45 eV higher. Among the states within 0.1 eV of the edge, that vertical distance falls to about 0.24 eV. The other spin's edge lies about 0.13 eV higher.", "Holes, whose edge lies at Γ: 0.42 mₑ in all directions. Their density-of-states mass, that of one band with both spins which would hold as many carriers as all their valleys do, is 0.55 mₑ. Three bands of one spin meet at the edge, to within 5 meV. The other spin's edge lies about 0.60 eV lower.", "With a gap under 0.1 eV the masses are unsure, since a slight error in the levels could close it, or change a light mass greatly.", "The remaining notes are on the crystal's structure and ground state.", "Calculated moments can open a gap as narrow as this crystal's in one that is really a metal, as r²SCAN's do in TaSe₂, though a real gap may also be wider."]}, "run_times": {"this_property": ["r²SCAN single point with band energies, 4 runs (4 atoms, 15×15×15 k-mesh, spin-polarised): from 15 s (bands at 27 k-points) to 29 s (bands at 163 k-points) on 4 vCPUs (AMD EPYC), summing to 85 s.", "r²SCAN single point with band energies, 2 runs (4 atoms, 15×15×15 k-mesh, bands at 320 k-points, spin-polarised): 11 to 14 s each on 16 vCPUs (AMD EPYC).", "BoltzTraP2, band interpolation and Boltzmann transport (4 atoms, 9 bands, 381 irreducible k-points): 26 s on 4 vCPUs (Intel Xeon).", "Together these used 14 vCPU-minutes."]}}